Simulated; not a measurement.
{"title": "PF₃ breaking its P–F bond, on bare anatase TiO₂(001)", "sort": "an etchant's dissociation", "process": "chemical etching, by neutral molecules or atoms in a vacuum, with no ions, light or solvent", "equation": "the surface + PF₃(g) → F (on 1 Ti) + PF₂ (on 1 O and 1 Ti)", "notation": "A star marks an atom that is bound to the rest of the solid, a dot a dangling bond, and (g) one molecule or atom in the gas.", "surface": "bare anatase TiO₂(001).", "molecules": ["PF₃, phosphorus trifluoride"], "series": [{"series": "A molecule breaks one of its bonds on a bare surface (the surface: bare anatase TiO₂(001))", "what_changes": "the etchant", "here": "PF₃"}, {"series": "A molecule breaks one of its bonds on a bare surface (the etchant: PF₃)", "what_changes": "the surface and its site", "here": "bare anatase TiO₂(001)"}], "method": {"slab": "The slab was cut from the bulk crystal, with 4 trilayers, of which the lowest 2 are held. Its back is bare and relaxed. For this record DFT relaxed all but the 54 held atoms of the slab's 108 (Ti₃₆O₇₂), in a periodic cell of 11.33 by 11.33 Å at 90° (1.28 nm²) that is 25 Å high.", "dft": "Plane-wave PAW DFT, with a cutoff of 570 eV (around which the plane waves fade out), a 2×2 mesh of k-points shifted from Γ by 0.5 and 0.5 of a step, Gaussian smearing of 0.01 eV and a dipole correction. Each gas is one molecule in a box, at the same cutoff. Structures were converged on r²SCAN+rVV10's own forces, to 0.03 eV/Å unless a doubt says otherwise, by our optimiser, in which a learned potential only chooses the next point. Each energy is then a single point with a search for lower electronic states, magnetic ones included. The values in HSE06-D3(BJ), rev-vdW-DF2, RPBE and ωB97M-V are such single points on r²SCAN+rVV10's structures, and not those methods' own minima or saddles. RPBE has no dispersion term, so can put a state that dispersion binds, as it does a large adsorbed molecule, far too high.", "search": "Paths were searched with the potential PET-MAD (PET-MAD-S 1.6, learned from r²SCAN without spin), with D3(BJ) added. From 2 choices of reacting atoms it relaxed 165 poses with the bonds half made, tried to climb from 24 of them to saddles, and drove the bonds from 10 other starts, and found 9 paths, repeats included. 3 of the lowest paths were then tried in DFT. The record gives one that runs downhill from the gas if there is one, and otherwise the lowest, preferring those without side reactions. Each saddle has a negative curvature in DFT, and was followed down on both sides. A lower path, or another reaction altogether, may exist. Any barrier between the gas and the path's start wasn't searched for in DFT. Beside those counts, a second search from 40 new starts, with another learned potential, offered DFT one further path. The path that is given came from it. The lowest product was sought from poses of the whole gas, and then by 651 relaxations in another learned potential, with the fragments set down at random sites or as in like cases' products. DFT relaxed 5 of the forms that those searches gave. The times that are listed leave out those searches' runs on the potentials.", "zero_point_terms": "They are harmonic, from the vibrations of 11 atoms at and around the reacting bonds, with all the others held.", "warnings": "The optimiser's points go through the program's interface for dynamics, which can warn of a trajectory's energy whenever the search jumps to an unrelated structure. A real change of electronic state at a given structure shows against its single point, and is then listed as a doubt."}, "known_errors": ["This sort of step hasn't been checked against measurements. Where 17 saddles from the same search were set against experiments, mostly for small molecules on silicon and metals, r²SCAN+rVV10's energy from the gas was off by 0.38 eV on average (70% of their mean size), and too low in 16.", "In a random 44 steps with a whole barrier, a harder search from another seed moved that by a mean 0.04 eV (3%), and lowered no highest saddle by over 0.05 eV, but in two it found only a barrier 0.3 or 0.5 eV (5 or 48%) higher. Of eight with a partial or stray path, it lowered one by 1.05 eV (75% of those barriers' mean). Of 11 with no barrier, it gave a saddle in one. ", "Energies are electronic ones, extrapolated to no smearing, with no zero-point, thermal or entropy terms and no spin–orbit coupling. They hold for this slab and coverage, and the slab's size wasn't varied for this case.", "The usual search tries only some starts, at nearby pairs of sites, so for a dissociation it can miss a much easier route, such as an attack from another side or by a farther atom."], "doubts": ["This slab is the plain cut, which leaves out any reconstruction of the real clean face. An adsorbate can open its strained Ti–O–Ti bridges.", "Some of these results are doubtful; see the notes after them."], "reacting_bonds": {"mechanism_searched": "One P–F bond parts. The halves were drawn towards open atoms of the surface, but are free to end anywhere, or to part further.", "site_and_mechanism": "with F drawn to Ti and P to O", "bonds_to_break": ["F110–P109"], "pairs_that_the_search_drew_together": ["Ti91–F110", "O100–P109"]}, "outcome": "One saddle was found on the path. The path's end is barely a minimum, and would hardly last. The lowest product found with no other bond of the gas parted is another form of F (on 1 Ti) + PF₂ (on 1 O and 1 Ti).", "values": [{"quantity": "barrier, for a later part of the step, with further reactions", "definition": "The energy of the saddle less that of the path's start. It isn't that of the equation as written, since other bonds have changed too (in the path's start, Ti93–F111 formed, and P109–F111 parted).", "eV": {"r²SCAN+rVV10": 0.03, "HSE06-D3(BJ)": 0.06, "rev-vdW-DF2": 0.03, "RPBE": 0.12, "ωB97M-V": 0.05}, "agreement": "The slab's 4 methods with dispersion span 0.03 eV.", "zero_point_term_to_add_eV": {"r²SCAN+rVV10": -0.02}}, {"quantity": "saddle's energy from the gas, for a later part of the step", "definition": "The energy of the saddle less that of the reactants apart. It's negative where the saddle lies below the gas's level.", "eV": {"r²SCAN+rVV10": -2.14, "HSE06-D3(BJ)": -2.12, "rev-vdW-DF2": -1.77, "RPBE": -0.83, "ωB97M-V": -2.04}, "agreement": "The slab's 4 methods with dispersion agree on the sign, and span 0.37 eV, or 17% of r²SCAN+rVV10's value. RPBE, without dispersion, has the same sign as r²SCAN+rVV10.", "zero_point_term_to_add_eV": {"r²SCAN+rVV10": 0.02}}, {"quantity": "reverse barrier, for a part of the step", "definition": "The energy of the saddle less that of the path's end.", "eV": {"r²SCAN+rVV10": 0.02, "HSE06-D3(BJ)": 0.04, "rev-vdW-DF2": 0.02, "RPBE": 0.07, "ωB97M-V": 0.04}, "agreement": "The slab's 4 methods with dispersion span 0.02 eV.", "zero_point_term_to_add_eV": {"r²SCAN+rVV10": -0.01}}, {"quantity": "largest rise, with further reactions", "definition": "Each method's own largest rise from one state to a later one, between the reactants and the products, among the states that it calculated. In r²SCAN+rVV10 it's from the path's start to the saddle. It isn't that of the equation as written, since other bonds have changed too (in the path's start, Ti93–F111 formed, and P109–F111 parted).", "eV": {"r²SCAN+rVV10": 0.03, "HSE06-D3(BJ)": 0.06, "rev-vdW-DF2": 0.03, "RPBE": 0.33, "ωB97M-V": 0.05}, "agreement": "The slab's 4 methods with dispersion span 0.03 eV.", "zero_point_term_to_add_eV": {"r²SCAN+rVV10": -0.02}}, {"quantity": "adsorption energy", "definition": "The energy of the adsorbed complex less that of the reactants apart. It's negative where the gas binds, before it reacts. Only places near the reacting sites were searched.", "eV": {"r²SCAN+rVV10": -0.56, "HSE06-D3(BJ)": -0.49, "rev-vdW-DF2": -0.36, "RPBE": 0.33, "ωB97M-V": -0.56}, "agreement": "The slab's 4 methods with dispersion agree on the sign, and span 0.20 eV, or 36% of r²SCAN+rVV10's value. RPBE, without dispersion, has the opposite sign to r²SCAN+rVV10.", "zero_point_term_to_add_eV": {"r²SCAN+rVV10": 0.02}}, {"quantity": "reaction energy", "definition": "The energy of the path's end less that of the reactants apart. It's negative where the step releases energy. The product is the minimum in which this path ends, and may not be the lowest.", "eV": {"r²SCAN+rVV10": -2.16, "HSE06-D3(BJ)": -2.16, "rev-vdW-DF2": -1.79, "RPBE": -0.91, "ωB97M-V": -2.08}, "agreement": "The slab's 4 methods with dispersion agree on the sign, and span 0.37 eV, or 17% of r²SCAN+rVV10's value. RPBE, without dispersion, has the same sign as r²SCAN+rVV10.", "zero_point_term_to_add_eV": {"r²SCAN+rVV10": 0.02}}, {"quantity": "reaction energy to the lowest product found", "definition": "The energy of the same bond's splitting, to the lowest product of a separate search over sites and conformers, which a learned potential proposed and DFT relaxed. No path to that product was calculated. This case's series take this value. In it P109 is bonded to O102, F112, F111 and Ti92; F110 is bonded to Ti94. The lowest product also has Ti92–O102 and Ti94–O104 parted, which its energy includes.", "eV": {"r²SCAN+rVV10": -2.93, "HSE06-D3(BJ)": -3.25, "rev-vdW-DF2": -2.5, "RPBE": -2.11, "ωB97M-V": -2.85}, "agreement": "The slab's 4 methods with dispersion agree on the sign, and span 0.75 eV, or 26% of r²SCAN+rVV10's value. RPBE, without dispersion, has the same sign as r²SCAN+rVV10."}], "notes": ["In the potential, 4 of the 9 paths that were found reached the product with no saddle."], "states": {"about": "All of these are r²SCAN+rVV10's, unless a key names another method. An atom's number is its place in the cell, and a bonded neighbour is any atom within about 1.3 times the sum of the covalent radii, which at a saddle can be a mere contact. Energies count from the surface before the step, with any arriving gas far away. An imaginary wavenumber is from DFT's curvature along a direction that the optimiser's model gave, so its size is a lower limit. A slab's gap and edges are those of the whole thin slab at its k-points, surface states and underside included, so they aren't the material's own. Those points omit Γ, so they can overstate even the slab's gap, and serve only to compare states. Where a molecule has no bound empty level, its LUMO is a state of its box. The dipole is the whole cell's, and is positive where its positive end is on top.", "in_order": [{"state": "the surface before the step", "is": "a minimum", "bonded_neighbours_Å": {"Ti91": "O100 1.74, O73 1.92, O88 1.94, O82 1.94, O101 2.19", "O100": "Ti91 1.74, Ti93 2.19"}, "bader_charges_e": {"Ti91": 2.29, "O100": -1.1}, "gap_eV": {"r²SCAN+rVV10": 2.63, "HSE06-D3(BJ)": 3.79}, "band_edges_from_the_vacuum_eV": {"r²SCAN+rVV10": {"highest_filled": -6.86, "lowest_empty": -4.22}, "HSE06-D3(BJ)": {"highest_filled": -7.54, "lowest_empty": -3.76}}, "dipole_e_Å": -0.01}, {"state": "the arriving gas", "is": "a molecule of PF₃", "lengths_Å": {"F110–P109": 1.57}, "bonded_neighbours_Å": {"P109": "F110 1.57, F112 1.57, F111 1.57", "F110": "P109 1.57"}, "bader_charges_e": {"P109": 2.46, "F110": -0.82}, "homo_lumo_gap_eV": {"r²SCAN+rVV10": 7.1, "HSE06-D3(BJ)": 8.03}}, {"state": "the adsorbed complex", "is": "a minimum off the path, the lowest that was found with the gas whole, which may lie at another site", "energy_eV": -0.56, "lengths_Å": {"F110–P109": 1.62, "F112–Ti97": 2.38, "F110–Ti91": 2.39}, "bonded_neighbours_Å": {"Ti91": "O100 1.74, O82 1.93, O73 1.93, O88 1.94, O101 2.35, F110 2.39", "Ti97": "O106 1.74, O85 1.93, O79 1.93, O88 1.94, O107 2.36, F112 2.38", "P109": "F111 1.57, F110 1.62, F112 1.62", "F110": "P109 1.62, Ti91 2.39", "F112": "P109 1.62, Ti97 2.38"}, "bader_charges_e": {"Ti91": 2.3, "Ti97": 2.3, "P109": 2.44, "F110": -0.83, "F112": -0.83, "sum over the atoms from the gas": -0.02}, "gap_eV": {"r²SCAN+rVV10": 2.63, "HSE06-D3(BJ)": 3.78}, "dipole_e_Å": 0.08, "other_bonds_since_the_reactants": "Ti97–F112 formed"}, {"state": "the path's start", "is": "a minimum", "energy_eV": -2.17, "lengths_Å": {"F110–P109": 1.71, "Ti91–F110": 2.2, "O100–P109": 1.59}, "bonded_neighbours_Å": {"Ti91": "O101 1.81, O88 1.92, O82 1.92, O73 1.94, O100 2.01, F110 2.20", "O100": "P109 1.59, Ti91 2.01", "P109": "O100 1.59, F112 1.59, F110 1.71", "F110": "P109 1.71, Ti91 2.20"}, "bader_charges_e": {"Ti91": 2.35, "O100": -1.45, "P109": 2.38, "F110": -0.81, "sum over the atoms from the gas": 0.07}, "gap_eV": {"r²SCAN+rVV10": 2.39, "HSE06-D3(BJ)": 3.5}, "dipole_e_Å": -0.4, "other_bonds_since_the_reactants": "Ti93–F111 formed, and P109–F111 parted"}, {"state": "the saddle", "is": "a saddle", "energy_eV": -2.14, "lengths_Å": {"F110–P109": 1.94, "Ti91–F110": 1.96, "O100–P109": 1.59}, "imaginary_wavenumber_per_cm": 82, "bonded_neighbours_Å": {"Ti91": "O101 1.80, O88 1.92, O82 1.93, O73 2.02, O100 2.16, F110 1.96", "O100": "P109 1.59, Ti91 2.16, Ti93 2.27", "P109": "O100 1.59, F112 1.59, F111 1.92, F110 1.94", "F110": "P109 1.94, Ti91 1.96"}, "bader_charges_e": {"Ti91": 2.38, "O100": -1.48, "P109": 2.33, "F110": -0.72, "sum over the atoms from the gas": 0.04}, "gap_eV": {"r²SCAN+rVV10": 2.24, "HSE06-D3(BJ)": 3.35}, "dipole_e_Å": -0.39, "other_bonds_since_the_reactants": "Ti93–F111 formed, and Ti91–O100 parted"}, {"state": "the path's end", "is": "a minimum", "energy_eV": -2.16, "lengths_Å": {"F110–P109": 2.26, "Ti91–F110": 1.84, "O100–P109": 1.58}, "bonded_neighbours_Å": {"Ti91": "O101 1.77, O88 1.93, O82 1.94, O73 2.10, O100 2.38, F110 1.84", "O100": "P109 1.58, Ti93 2.10, Ti91 2.38", "P109": "O100 1.58, F112 1.59, F111 1.74", "F110": "Ti91 1.84"}, "bader_charges_e": {"Ti91": 2.37, "O100": -1.48, "P109": 2.37, "F110": -0.67, "sum over the atoms from the gas": 0.07}, "gap_eV": {"r²SCAN+rVV10": 2.33, "HSE06-D3(BJ)": 3.44}, "dipole_e_Å": -0.39, "other_bonds_since_the_reactants": "Ti93–F111 formed, and Ti91–O100 parted"}]}, "structures": {"about": "Positions in Å of the reacting groups and the atoms that hold them, with the vacuum along +z. The minima and saddles are r²SCAN+rVV10's. The slab is periodic in its plane, so two bonded atoms may be printed a cell apart.", "the path's start": "O73 11.33 1.92 11.69; O82 13.21 2.03 13.23; O88 9.45 1.99 13.25; Ti91 11.33 2.16 13.62; Ti93 11.31 -2.19 13.78; O100 11.34 0.28 14.34; O101 11.29 3.91 14.09; P109 11.71 0.35 15.88; F110 11.74 2.06 15.78; F111 11.26 -1.90 15.59; F112 10.28 0.35 16.56", "the saddle": "O73 11.32 1.89 11.70; O82 13.19 2.00 13.26; O88 9.45 1.98 13.26; Ti91 11.32 2.17 13.70; Ti93 11.32 -2.13 13.69; O100 11.34 0.07 14.23; O101 11.31 3.93 14.02; P109 11.50 0.05 15.81; F110 11.35 1.98 15.65; F111 11.35 -1.86 15.63; F112 10.01 0.05 16.33", "the path's end": "O73 11.32 1.87 11.70; O82 13.17 1.97 13.28; O88 9.46 1.97 13.28; Ti91 11.31 2.22 13.77; Ti93 11.32 -2.10 13.62; O100 11.34 -0.10 14.30; O101 11.32 3.98 13.98; P109 11.61 -0.20 15.85; F110 11.29 2.02 15.60; F111 11.57 -1.93 15.74; F112 10.15 -0.16 16.47"}, "notes_on_the_results": {"doubts": ["By the path's start, Ti93–F111 formed, and P109–F111 parted too. The search didn't ask for that, and the energies include it.", "One of the potential's lowest adsorbed complexes reacted as DFT relaxed it, by this step or another, so there may be a way with no barrier.", "The path starts from an adduct, with O100–P109 formed already. No saddle was located for that, and any adsorption energy may be an adduct's.", "The path starts where P109–F111 parted already. No path up to there was converged, so a higher saddle may come first."]}, "run_times": ["search for the step's paths with the learned potential PET-MAD and D3(BJ) (112 atoms): 4,400 s on 16 vCPUs (Intel Xeon).", "starts for a second search with the learned potential PET-MAD and D3(BJ) (112 atoms): 383 s on 8 vCPUs (Intel Xeon).", "searches for saddles and their ends with a learned potential, and not DFT (112 atoms): 171 s on one shared H100.", "single points on a second search's paths with the learned potential PET-MAD and D3(BJ) (112 atoms): 100 s on 4 vCPUs (AMD EPYC).", "r²SCAN+rVV10 relaxation, with the learned potential PET-MAD choosing the steps, 9 runs (108 to 112 atoms): 123 to 727 s each on 16 vCPUs (AMD EPYC, AMD EPYC 9755, Intel Xeon, Intel Xeon 6975P-C).", "r²SCAN+rVV10 single point, with a search for lower electronic states, 12 runs (108 to 112 atoms): 305 to 780 s each on 16 vCPUs (AMD EPYC, AMD EPYC 9755, Intel Xeon, Intel Xeon 6975P-C).", "r²SCAN+rVV10 relaxation of a molecule in the DFT code, with the learned potential PET-MAD choosing the steps (4 atoms): 31 s on 8 vCPUs (AMD EPYC).", "r²SCAN+rVV10 single point of a molecule in the DFT code, with a search for lower electronic states (4 atoms): 29 s on 8 vCPUs (AMD EPYC).", "r²SCAN+rVV10 search for saddles and their ends in the DFT code, with the learned potential PET-MAD choosing the steps, 3 runs (112 atoms): 1,027 to 3,072 s each on 16 vCPUs (AMD EPYC, Intel Xeon).", "rev-vdW-DF2 single point, with a search for lower electronic states, 3 runs (108 to 112 atoms): 205 to 273 s each on 16 vCPUs (AMD EPYC 9755, Intel Xeon).", "RPBE single point, with a search for lower electronic states, 3 runs (108 to 112 atoms): 99 to 340 s each on 16 vCPUs (AMD EPYC, AMD EPYC 9755, Intel Xeon).", "HSE06-D3(BJ) single point, with a search for lower electronic states, 3 runs (108 to 112 atoms): 34 to 36 s each on one H100.", "ωB97M-V single point, with a search for lower electronic states, 3 runs (108 to 112 atoms): 85 to 103 s each on one H100.", "rev-vdW-DF2 single point of a molecule in the DFT code, with a search for lower electronic states (4 atoms): 20 s on 8 vCPUs (AMD EPYC).", "RPBE single point of a molecule in the DFT code, with a search for lower electronic states (4 atoms): 9 s on 8 vCPUs (AMD EPYC).", "HSE06-D3(BJ) single point of a molecule in the DFT code, with a search for lower electronic states (4 atoms): 22 s on 8 vCPUs (AMD EPYC).", "ωB97M-V single point of a molecule in the DFT code, with a search for lower electronic states (4 atoms): 47 s on 8 vCPUs (AMD EPYC).", "rev-vdW-DF2 single points on 3 structures in the DFT code, with a search for lower electronic states (112 atoms): 373 s on 16 vCPUs (AMD EPYC).", "RPBE single points on 3 structures in the DFT code, with a search for lower electronic states (112 atoms): 963 s on 16 vCPUs (Intel Xeon).", "HSE06-D3(BJ) single points on 3 structures in the DFT code, with a search for lower electronic states (112 atoms): 4,674 s on 16 vCPUs (Intel Xeon).", "a run of the DFT code that needed more memory (112 atoms): 1,232 s on 16 vCPUs (AMD EPYC).", "ωB97M-V single points on 3 structures in the DFT code, with a search for lower electronic states (112 atoms): 319 s on one H100.", "r²SCAN+rVV10 force constants by finite differences in the DFT code, 5 runs (108 to 112 atoms): 1,053 to 3,409 s each on 16 vCPUs (AMD EPYC 9755, Intel Xeon).", "r²SCAN+rVV10 force constants by finite differences in the DFT code (4 atoms): 97 s on 8 vCPUs (AMD EPYC)."]}